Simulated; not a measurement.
{"formula": "CaLaBiFeO6", "space_group": "Pc", "property": "surface energy and work function", "of": {"face": "(1 0 -1)", "terminations": ["O, with O at 0.15 Å, O at 0.63 Å and LaBiFe at 1.18 Å beneath it as cut", "O, with O at 0.17 Å, O at 0.56 Å and Ca at 1.09 Å beneath it as cut"]}, "method": {"name": "r²SCAN on a slab", "program": "dft", "known_error": "In our r²SCAN tests on four faces of Fe and Ni, work functions were 0.25 to 1.0 eV too low, and Fe's mean surface energy matched measurement; other magnets' are untested."}, "notes": ["The slab was started in the crystal's magnetic order, and no other was tried at the face.", "The surface stress is rough: in our test on one face of a metal, it went from 0.8 to 1.9 N/m with the mesh and the thickness.", "The moments are sizes, for each element's outermost atoms, however deep those lie. Each is within a sphere whose radius is about 0.4 of its atom's shortest bond, so a change in that bond at the face changes the value by that alone.", "The cut breaks 6.3 Ca–O (2.36 to 2.67 Å), 6.3 La–O (2.39 to 2.69 Å), 4.2 Bi–O (2.22 to 2.24 Å) and 4.2 Fe–O (2.00 Å) bonds per nm², for the two new faces together.", "The slab's two sides differ, so its energy and stress are their means, and any pair of numbers is in the order of the terminations.", "The slab's atoms weren't shaken in DFT, so any distortion that orders the orbitals at the face may have been missed. In our tests with a U on six faces whose ions have a choice of orbitals, shaking lowered two surface energies, by 12 and 23%.", "The slab is bare and stoichiometric. A learned potential (PET-OMat) chose its cut and starting positions, from which r²SCAN relaxed it, with its middle held. A reconstruction may have been missed, and no other thickness was tried.", "The values leave out spin–orbit coupling.", "The remaining notes are on the crystal's structure and ground state.", "Without a U, r²SCAN can turn an insulating oxide or halide with moments into a metal.", "r²SCAN can give a metal moments that are too large, or that the real one lacks, and can choose the wrong order."], "caution": "Some of these results are doubtful; see the notes after them.", "structure": {"cell": {"a": 5.63, "b": 5.853, "c": 9.83, "beta": 124.44}, "sites": [["Ca", "2a", 0, 0.193, 0], ["La", "2a", 0.4698, 0.3036, 0.5014], ["Bi", "2a", 0.7322, 0.2466, 0.2499], ["Fe", "2a", 0.2334, 0.2488, 0.7523], ["O", "2a", -0.0001, 0.4375, 0.8056], ["O", "2a", 0.1071, 0.0324, 0.3123], ["O", "2a", 0.3569, 0.4605, 0.1928], ["O", "2a", 0.4673, 0.0617, 0.6989], ["O", "2a", 0.5806, 0.2887, 0.9867], ["O", "2a", 0.8957, 0.205, 0.5162]], "relaxed_in": "r²SCAN", "starting_structure": "a calculated one from the Alexandria database", "slab": {"atoms": 40, "thickness_A": 11.3, "surface_cell": {"a": 5.85, "b": 8.11, "gamma": 90.0}}}, "values": {"mean_surface_energy_J_per_m2": 0.72, "work_function_eV": [4.52, 4.47], "mean_tensile_surface_stress_averaged_over_directions_N_per_m": 1.5, "outer_atoms_move_out_from_slab_middle_A": [{"O": -0.24}, {"O": -0.31}], "moment_within_spheres_of_topmost_atoms_μB": [{"Fe": 3.51}, {"Fe": 2.86}], "their_moment_within_spheres_in_the_crystal_μB": [{"Fe": 3.74}, {"Fe": 3.74}]}, "ground_state": {"method": "r²SCAN", "program": "dft", "energy_above_hull_meV_per_atom": 93, "magnetic_order": "ferromagnetic"}, "notes_on_the_results": {"notes": ["In r²SCAN+U (U = 2.5 eV on Fe) the crystal is a metal. Here it's relaxed and cut without the U, which our slabs keep only for closed shells, or for magnets with a clear gap. The slab's d or f electrons may still have settled in other orbitals than the crystal's, which isn't checked directly."]}, "run_times": {"this_property": ["The learned potential PET-OMat, first guess at the structure, which DFT may not use (20 atoms): 8 s on 4 vCPUs (Intel Xeon).", "The learned potential PET-OMat, screening and relaxations of candidate slabs, 3 runs (at most 96 atoms): from 2.1 min (1 face) to 6.2 min (14 faces) on 16 vCPUs (AMD EPYC), summing to 11 min.", "r²SCAN relaxation in a fixed cell, 4 runs (spin-polarised, cell with vacuum): from 3.0 min (40 atoms, 35 k-points, 8 steps) to 18 min (80 atoms, 28 k-points, 10 steps) on 16 vCPUs (AMD EPYC), summing to 31 min.", "r²SCAN single point, 8 runs (spin-polarised): from 2.2 min (20 atoms, 840 k-points) to 12 min (80 atoms, 50 k-points, cell with vacuum) on 16 vCPUs (AMD EPYC), summing to 35 min.", "r²SCAN single point with band energies (40 atoms, 70 k-points, bands at 29 k-points, spin-polarised, cell with vacuum): 4.1 min on 16 vCPUs (AMD EPYC).", "Together these used 22 vCPU-hours.", "These runs were for 4 cuts of its faces together."]}}